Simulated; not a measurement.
{"formula": "Fe2Co", "space_group": "C2/m", "property": "relaxed structure and formation energy", "method": {"name": "r²SCAN", "program": "dft", "known_error": "On magnetic metals in our tests, it missed measured formation enthalpies by 0.08 eV per atom and volumes by 2% on average. Its competing phases and elements may have used any of our builds. Put on one zero, their energies agreed within 0.13 meV per atom in nine of ten, but about one magnetic run in fifty ended in another state."}, "notes": ["A learned potential took the relaxation's first steps, and DFT finished it. No distortion of lower symmetry was looked for, except any that an order of spins or orbitals brings, so the crystal may be unstable against one.", "The hull is built from a list of measured and predicted phases of these elements, in the same method. Most of those were relaxed by a learned potential and then loosely by DFT, which in a few left the potential's cell as it was.", "In our tests the cohesive energies of 22 transition metals missed by 0.4 eV per atom on average, and a compound carries its elements' errors in proportion.", "The states at the Fermi level are averaged over about 0.1 eV.", "A label such as Fe1 counts that element's sites, in the structure's order.", "The formation energy is relative to ferromagnetic bcc Fe and ferromagnetic fcc Co (lower in r²SCAN than its usual form).", "r²SCAN puts the magnetic metals Cr, Fe and Co too low in energy beside many of their compounds, so one that has been made can seem unstable, most of all where that element is among its competing phases. In our tests, the formation energies of CoSb, Co₂P, Zr₂Co, HfCo₂, FeGe, FeSi and Cr₃Si lay about 0.1 to 0.2 eV per atom above measured ones, but those of Pt's alloys with Cr or Fe (CrPt₃, FePt, FePt₃ and Fe₃Pt) lay about as far below.", "r²SCAN can give a metal moments that are too large, or that the real one lacks, and can choose the wrong order."], "structure": {"cell": {"a": 8.969, "b": 2.834, "c": 5.709, "beta": 108.42}, "sites": [["Fe", "4i", 0.0012, 0, 0.2455], ["Fe", "4i", 0.3313, 0, 0.4124], ["Co", "4i", 0.3325, 0, 0.9175]], "relaxed_in": "r²SCAN", "before_relaxation": {"source": "a calculated one from the Alexandria database", "space_group": "C2/m", "cell": {"a": 9.007, "b": 2.836, "c": 5.722, "beta": 108.65}, "sites": [["Fe", "4i", 0, 0, 0.2475], ["Fe", "4i", 0.3322, 0, 0.4143], ["Co", "4i", 0.3336, 0, 0.9164]]}}, "values": {"formation_energy_eV_per_atom": -0.134, "energy_above_hull_meV_per_atom": 32, "cohesive_energy_eV_per_atom": 4.82, "band_gap_eV": 0.0, "states_at_fermi_level_per_eV_per_atom": 0.34, "unenhanced_sommerfeld_coefficient_mJ_per_K2_per_mol_of_atoms": 0.81, "density_g_per_cm3": 8.23, "volume_Å3_per_atom": 11.47, "magnetic_order": "ferromagnetic", "kind_of_order_is_decided_in_this_method": true, "net_moment_μB_per_formula_unit": 7.33, "dimensions_of_bonding": 3, "is_polar": false, "nearest_neighbours_Å": {"Fe–Co": 2.44}, "neighbours": {"Fe1": "5 Co (2 at 2.44, 2 at 2.45 and 1 at 2.84 Å) and 9 Fe (4 at 2.48 to 2.50 and 5 at 2.80 to 2.91 Å)", "Fe2": "4 Co (2 at 2.44, 1 at 2.83 and 1 at 2.88 Å) and 10 Fe (6 at 2.46 to 2.50 and 4 at 2.81 to 2.87 Å)", "Co": "9 Fe (6 at 2.44 to 2.45 and 3 at 2.83 to 2.88 Å) and 5 Co (2 at 2.44, 2 at 2.83 and 1 at 2.85 Å)"}, "lowest_mixture_of_other_formulas": [{"formula": "Fe5Co3", "space_group": "Im-3m", "share_of_atoms": 0.533, "formation_energy_eV_per_atom": -0.182, "structure_is_from": "the Materials Project"}, {"formula": "Fe5Co2", "space_group": "R-3m", "share_of_atoms": 0.467, "formation_energy_eV_per_atom": -0.146, "structure_is_from": "Alexandria"}], "energy_above_that_mixture_meV_per_atom": 32}, "notes_on_the_results": {"notes": ["Another structure of this formula, one from Alexandria in space group Cmmm, lies 30 meV per atom below the crystal. That structure has a formation energy of −0.163 eV per atom and 11.4 Å³ per atom, and is listed with 6 atoms in its primitive cell. On its own mesh of k-points, that structure's gap is zero in r²SCAN."]}, "run_times": {"relaxation_and_ground_state": ["The learned potential PET-OMat, first guess at the structure, which DFT may not use (6 atoms): 10 s on 4 vCPUs (AMD EPYC).", "r²SCAN single point, 2 runs (6 atoms): 15 s (120 k-points, spin-polarised) and 21 s (768 k-points, light settings) on 4 vCPUs (Intel Xeon).", "r²SCAN single point, 38 runs (spin-polarised): from 6 s (6 atoms, 768 k-points, light settings) to 42 s (12 atoms, 400 k-points, light settings) on 16 vCPUs, summing to 9.8 min.", "r²SCAN relaxation, 7 runs (spin-polarised): from 12 s (6 atoms, 525 k-points, 5 steps) to 38 s (6 atoms, 1,152 k-points, 5 steps) on 16 vCPUs, summing to 2.3 min.", "r²SCAN single point with band energies, 2 runs (6 atoms, 1,152 k-points, spin-polarised): 12 s (bands at 435 k-points) and 17 s (bands at 434 k-points) on 16 vCPUs (AMD EPYC).", "Together these used 3.4 vCPU-hours."]}}